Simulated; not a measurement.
{"formula": "C26H18Br4CuN4O2", "space_group": "P-1", "property": "electric field gradients and quadrupole couplings", "method": {"name": "r²SCAN+rVV10", "program": "dft", "known_error": "In our tests on 74 crystals, none a known magnet or with a U, 83 quadrupole couplings lay typically 10% from the measured ones, but small ones can be far off, and in four salts with nearly degenerate d orbitals Fe's Mössbauer splittings were mostly 1.6 to 3 times too large."}, "notes": ["The gradients are for atoms at rest. Vzz is the tensor's principal value of largest size. A coupling is the size of eQVzz/h, for the isotope's tabulated quadrupole moment Q (Stone, IAEA, INDC(NDS)-0833, 2021). A site's number counts its element's sites in the structure's order.", "The gradients are those of the magnetic state, whose order, uneven filling of the orbitals or slight distortion can give a site a gradient or an asymmetry that the structure's symmetry forbids. Where it makes a site's atoms differ, the largest is given. An NQR line leaves out the hyperfine field of that order, which would split it.", "Our tests had no ²H, and no ¹⁴N in a molecule. Where water or a CH₃, NH₃ or NH₄ group turns, a measured coupling is an average, and can be far smaller.", "The remaining notes are on the crystal's structure and ground state.", "r²SCAN binds monovalent Cu in halides too weakly against divalent Cu and the metal, by 0.3 to 0.5 eV for each Cu atom in our tests against measurement. So it makes the real CuCl, CuBr and CuI unstable, and halides with less Cu too stable.", "Without a U, the gap in r²SCAN+rVV10 of a compound with moments on an open d shell can be several times too narrow.", "r²SCAN+rVV10 can choose the wrong magnetic order, or give one to a crystal that really has none."], "caution": "Some of these results are doubtful; see the notes after them.", "structure": {"cell": {"a": 7.782, "b": 8.926, "c": 9.546, "alpha": 80.36, "beta": 72.08, "gamma": 84.75}, "sites": [["N", "2i", 0.0293, 0.9079, 0.8226], ["N", "2i", 0.2194, 0.4346, 0.1016], ["H", "2i", 0.0948, 0.2529, 0.5453], ["H", "2i", 0.1511, 0.5274, 0.1425], ["H", "2i", 0.189, 0.3987, 0.0172], ["H", "2i", 0.2777, 0.8825, 0.1777], ["H", "2i", 0.2917, 0.89, 0.9595], ["H", "2i", 0.3597, 0.074, 0.5356], ["H", "2i", 0.3699, 0.5792, 0.6443], ["H", "2i", 0.4496, 0.8917, 0.3535], ["H", "2i", 0.4361, 0.2203, 0.9775], ["Cu", "1a", 0, 0, 0], ["C", "2i", 0.0452, 0.1673, 0.3629], ["C", "2i", 0.0941, 0.0674, 0.2585], ["C", "2i", 0.136, 0.1752, 0.4641], ["C", "2i", 0.1465, 0.8014, 0.7653], ["C", "2i", 0.2407, 0.9656, 0.2535], ["C", "2i", 0.2846, 0.0737, 0.4572], ["C", "2i", 0.3054, 0.7389, 0.8021], ["C", "2i", 0.335, 0.9708, 0.3547], ["C", "2i", 0.3651, 0.7948, 0.9071], ["C", "2i", 0.3733, 0.3809, 0.1322], ["C", "2i", 0.4103, 0.6231, 0.7279], ["C", "2i", 0.4327, 0.4321, 0.2411], ["C", "2i", 0.4812, 0.2644, 0.0588], ["O", "2i", 0.1069, 0.7505, 0.6532], ["Br", "2i", 0.13, 0.2357, 0.8431], ["Br", "2i", 0.286, 0.5774, 0.3541]], "relaxed_in": "r²SCAN+rVV10", "starting_structure": "a measured one from the Crystallography Open Database"}, "values": {"sites": {"N1": {"Vzz_1e21_V_per_m2": 4.17, "asymmetry": 0.41, "isotope": "14N", "quadrupole_coupling_size_MHz": 2.06, "highest_NQR_line_MHz": 1.76}, "N2": {"Vzz_1e21_V_per_m2": -8.2, "asymmetry": 0.25, "isotope": "14N", "quadrupole_coupling_size_MHz": 4.05, "highest_NQR_line_MHz": 3.3}, "H1": {"Vzz_1e21_V_per_m2": 2.85, "asymmetry": 0.06, "isotope": "2H", "quadrupole_coupling_size_MHz": 0.197, "highest_NQR_line_MHz": 0.151}, "H2": {"Vzz_1e21_V_per_m2": 3.6, "asymmetry": 0.18, "isotope": "2H", "quadrupole_coupling_size_MHz": 0.249, "highest_NQR_line_MHz": 0.198}, "H3": {"Vzz_1e21_V_per_m2": 3.46, "asymmetry": 0.19, "isotope": "2H", "quadrupole_coupling_size_MHz": 0.239, "highest_NQR_line_MHz": 0.191}, "H4": {"Vzz_1e21_V_per_m2": 2.94, "asymmetry": 0.07, "isotope": "2H", "quadrupole_coupling_size_MHz": 0.203, "highest_NQR_line_MHz": 0.156}, "H5": {"Vzz_1e21_V_per_m2": 2.91, "asymmetry": 0.09, "isotope": "2H", "quadrupole_coupling_size_MHz": 0.201, "highest_NQR_line_MHz": 0.156}, "H6": {"Vzz_1e21_V_per_m2": 2.93, "asymmetry": 0.07, "isotope": "2H", "quadrupole_coupling_size_MHz": 0.202, "highest_NQR_line_MHz": 0.155}, "H7": {"Vzz_1e21_V_per_m2": 2.83, "asymmetry": 0.07, "isotope": "2H", "quadrupole_coupling_size_MHz": 0.196, "highest_NQR_line_MHz": 0.15}, "H8": {"Vzz_1e21_V_per_m2": 2.87, "asymmetry": 0.08, "isotope": "2H", "quadrupole_coupling_size_MHz": 0.198, "highest_NQR_line_MHz": 0.152}, "H9": {"Vzz_1e21_V_per_m2": 2.81, "asymmetry": 0.09, "isotope": "2H", "quadrupole_coupling_size_MHz": 0.194, "highest_NQR_line_MHz": 0.15}, "Cu": {"Vzz_1e21_V_per_m2": 3.09, "asymmetry": 0.48, "Vzz_axis": "at 89° to its shortest bond (to N)", "isotope": "63Cu", "quadrupole_coupling_size_MHz": 16.5, "highest_NQR_line_MHz": 8.54}, "C1": {"Vzz_1e21_V_per_m2": -3.6, "asymmetry": 0.84}, "C2": {"Vzz_1e21_V_per_m2": -2.54, "asymmetry": 0.05}, "C3": {"Vzz_1e21_V_per_m2": 2.44, "asymmetry": 0.32}, "C4": {"Vzz_1e21_V_per_m2": -3.08, "asymmetry": 0.36}, "C5": {"Vzz_1e21_V_per_m2": 2.21, "asymmetry": 0.31}, "C6": {"Vzz_1e21_V_per_m2": 2.59, "asymmetry": 0.08}, "C7": {"Vzz_1e21_V_per_m2": -1.21, "asymmetry": 0.4}, "C8": {"Vzz_1e21_V_per_m2": 2.68, "asymmetry": 0.04}, "C9": {"Vzz_1e21_V_per_m2": 2.74, "asymmetry": 0.28}, "C10": {"Vzz_1e21_V_per_m2": 2.63, "asymmetry": 0.85}, "C11": {"Vzz_1e21_V_per_m2": 2.79, "asymmetry": 0.19}, "C12": {"Vzz_1e21_V_per_m2": 3.29, "asymmetry": 0.61}, "C13": {"Vzz_1e21_V_per_m2": 1.75, "asymmetry": 0.59}, "O": {"Vzz_1e21_V_per_m2": 14.4, "asymmetry": 0.33, "isotope": "17O", "quadrupole_coupling_size_MHz": 8.91, "highest_NQR_line_MHz": 2.62}, "Br1": {"Vzz_1e21_V_per_m2": 28.6, "asymmetry": 0.23, "isotope": "79Br", "quadrupole_coupling_size_MHz": 214, "highest_NQR_line_MHz": 108}, "Br2": {"Vzz_1e21_V_per_m2": 73.7, "asymmetry": 0.06, "isotope": "79Br", "quadrupole_coupling_size_MHz": 550, "highest_NQR_line_MHz": 275}}}, "ground_state": {"method": "r²SCAN+rVV10", "program": "dft", "energy_above_hull_meV_per_atom": 270, "magnetic_order": "ferromagnetic", "kind_of_order_is_decided_in_this_method": false}, "notes_on_the_results": {"notes": ["By Löwdin's projections, Cu's d orbitals hold 9.43 electrons, and dxy + dx²−y² − (dxz + dyz)/2 − dz² is +0.12, with z along the axis of Vzz. These counts move charge from anions to cations, so they compare only between sites with like neighbours, and to about 0.03 electron. A positive imbalance makes Vzz more positive, but uneven p orbitals, which aren't counted, often outweigh it.", "Where the asymmetry is near 1, Vzz's sign and axis say little.", "The remaining notes are on the crystal's structure and ground state.", "Its volume ends 6% smaller than in the measured structure from which it began. The calculation leaves out thermal and zero-point expansion.", "The magnetic order is undecided, since the lowest states are too close to rank with confidence. The spins lie 7.8 Å or more apart and hardly couple, so they would be paramagnetic at all but the lowest temperatures."]}, "run_times": {"this_property": ["r²SCAN+rVV10 single point with electric field gradients (55 atoms, 72 k-points, spin-polarised): 73 s on 16 vCPUs (AMD EPYC).", "r²SCAN+rVV10 single point (55 atoms, 72 k-points, spin-polarised): 2.4 min on 16 vCPUs (Intel Xeon).", "Together these used 58 vCPU-minutes."]}}